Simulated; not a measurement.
{"what": "The passage of one Au atom through monolayer 1H-WSe₂ with a vacancy of one W and three of its Se neighbours (cut from the upper face).", "series": ["Metals through monolayer 1H-WSe₂ with a vacancy of one W and three of its Se neighbours (cut from the upper face) (the metal changes)", "Au through openings in monolayer 1H-WSe₂ (the opening changes)"], "method": "Plane-wave PAW DFT in our DFT code, with a smooth cutoff about 450 eV, Gaussian smearing of 0.01 eV, a dipole correction and a search for lower electronic states at each minimum and top. Structures, and every value that names no other method, are from r²SCAN+rVV10 on Γ alone, at its own lattice constant. The values of HSE06+rVV10, rev-vdW-DF2, RPBE are single points at those structures, and not their own minima or saddles. HSE06's rVV10 has our DFT code's own fitted damping. RPBE has no dispersion. Each value under energies includes the change that r²SCAN+rVV10 gave on a Γ-centred 3×3 k-mesh. The periodic cell is neutral, with one guest, and the sheet free-standing, with no substrate, metal film or field. Energies are static, with no zero-point or thermal terms, and with collinear spin and no spin–orbit coupling.", "search": "The learned potential PET-MAD-S 1.6 proposed the structures: it dropped the atom on up to ten spots of each face (or of one, where they're alike) and put it at 16 random places in the sheet, all within 2.5 Å of the defect's middle, and relaxed 8 ways through, of which 1 had its minima relaxed in DFT. The minima and tops given here were then relaxed in r²SCAN+rVV10, with every atom free and the cell fixed, the tops by a climbing elastic band. The atom was also dropped into the widest channel, and straight over the potential's best landing, in r²SCAN+rVV10 itself. The path is the lowest over all those hops, which may be joined through copies by symmetry. Hops that looked far lower than the highest weren't climbed. No search was made for a path on which one of the sheet's atoms goes on in the guest's place, so a lower route may exist. Bands were split at their relaxed dips, which then count as stops.", "lab_check": "The barriers are unchecked, as we found no measured one for a metal's passage through a known opening. Against related measurements, mostly on supported sheets or bulk crystals, r²SCAN+rVV10 missed two of our marks. Taking a top under the free atom's energy plus 0.3 eV as passable, it gave 4 of 5 reported outcomes (3 of them inferred with DFT's help), but not the only one that was blocked, Au at bilayer silica. For K on graphene it gave a binding 46% (0.46 eV) stronger, and a height just over 7% lower, than those on graphite, against marks of 25% and 7%. It met our marks on 6 bond lengths in graphene's holes (1.2% off on average; 4 are EXAFS fits of N-doped carbon powders) and on adatoms' sites and magnetism (5 of 6 right, but not Co's site).", "known_errors": "The search can miss a lower path or minimum. A second one, with other random starts and twice the effort, moved 5 of 58 random cases' barriers by over 0.1 eV: one down by 0.4 eV (53%), and four up by 8 to 14%. Another learned potential led DFT to a barrier over 0.1 eV lower in 2 of 27 (by 4 to 5%), and to such a deeper minimum in 1 of 28 (by 7% of its binding). Cells about twice as large moved 10 barriers by 0.05 eV on average (1.5% of their mean, but 45% of the smallest), and their binding energies by up to 7%, though the cases that depend most on the k-mesh weren't among them. In 4 cases VASP, on the same structures, differed by up to 0.02 eV in the barrier (at most 8%) and up to 0.13 eV in the binding energy (29% of that one).", "definitions": "A minimum counts if the guest has pulled none of the sheet's atoms from its place and lies within 3.3 Å of the defect's axis, or else only where no other was found. A landing is the lowest such one that an atom dropped from that side relaxed into, which can lie within the sheet, or at which the proposed paths stopped at over 2.2 Å from the middle on that side, if the way from there has the same top. A barrier is the path's top over that landing, so it leaves out the energy to get away again afterwards. The binding energy is the free atom's and the empty sheet's, less that of the deepest minimum that counts, which needn't lie on the path. A height is over the sheet's middle plane, as that lies about the atom. The solid metal is fcc Au. Where the atom slides on from such a landing, over humps of under 0.1 eV, to a minimum that still lies over 0.2 Å on its side, that is the landing instead.", "empty_sheet": {"cell": "W26Se51", "unstrained_lattice_constant_A": 3.299, "faces_are_alike": false, "widest_straight_channel_radius_to_the_nuclei_A": 1.76, "cell_moment_muB": {"r²SCAN+rVV10": 0.0, "HSE06+rVV10": 0.0, "rev-vdW-DF2": 0.0, "RPBE": 0.0}, "highest_filled_and_lowest_empty_level_from_the_upper_vacuum_eV": {"r²SCAN+rVV10": [-5.17, -4.31], "HSE06+rVV10": [-5.39, -4.2]}, "about": "This is the lowest form that was found from starts near the plain cut. One whose atoms have hopped to other sites could be lower.", "largest_move_as_the_opening_relaxed_A": 2.64, "rebuilt": "Its lowest form that was found, which is used here, has moved one Se from a height of -1.7 to 0.9 Å."}, "free_atom_moment_muB": {"r²SCAN+rVV10": 1.0, "HSE06+rVV10": 1.0, "rev-vdW-DF2": 1.0, "RPBE": 1.0}, "outcome": "From below the atom can stop at a height of -2.0 Å, but a way that never rises more than 0.1 eV above that leads on to a minimum that is 0.20 eV lower, in r²SCAN+rVV10 on the coarser k-mesh. So that minimum is taken as the landing. In r²SCAN+rVV10 the opening holds the atom 2.6 eV more tightly than the perfect sheet does, so getting away costs more than passing.", "energies": {"barrier_from_above_eV": {"r²SCAN+rVV10": 0.21, "HSE06+rVV10": 0.19, "rev-vdW-DF2": 0.2, "RPBE": 0.2}, "barrier_from_below_eV": {"r²SCAN+rVV10": 0.29, "HSE06+rVV10": 0.33, "rev-vdW-DF2": 0.28, "RPBE": 0.35}, "binding_energy_eV": {"r²SCAN+rVV10": 3.52, "HSE06+rVV10": 3.46, "rev-vdW-DF2": 3.21, "RPBE": 2.34}, "top_over_the_free_atom_eV": {"r²SCAN+rVV10": -3.23, "HSE06+rVV10": -3.13, "rev-vdW-DF2": -2.93, "RPBE": -1.99}, "deepest_minimum_over_the_solid_metal_eV": {"r²SCAN+rVV10": 0.29}, "top_over_the_solid_metal_eV": {"r²SCAN+rVV10": 0.58}, "deepest_minimum_over_an_adatom_on_the_perfect_sheet_eV": {"r²SCAN+rVV10": -2.57, "HSE06+rVV10": -2.65, "rev-vdW-DF2": -2.35, "RPBE": -2.09}, "top_over_an_adatom_on_the_perfect_sheet_eV": {"r²SCAN+rVV10": -2.29, "HSE06+rVV10": -2.33, "rev-vdW-DF2": -2.07, "RPBE": -1.74}}, "agreement": {"barrier_from_above": "The 4 functionals span 0.02 eV (10% of r²SCAN+rVV10's value), and agree on the sign.", "binding_energy": "The 4 functionals span 1.18 eV (34% of r²SCAN+rVV10's value), and agree on the sign.", "top_over_the_free_atom": "The 4 functionals span 1.24 eV (38% of r²SCAN+rVV10's value), and agree on the sign."}, "landing_from_above": {"height_A": 1.47, "nearest_neighbours_A": {"W": [2.65, 2.69], "Se": [2.65]}, "guest_hirshfeld_moment_muB": 0.01, "guest_bader_charge_e": -0.27, "largest_move_of_a_sheet_atom_A": 0.45, "cell_moment_muB": {"r²SCAN+rVV10": 1.0, "HSE06+rVV10": 1.0, "rev-vdW-DF2": 1.0, "RPBE": 1.0}, "highest_filled_and_lowest_empty_level_from_the_upper_vacuum_eV": {"r²SCAN+rVV10": [-4.98, -4.65], "HSE06+rVV10": [-5.23, -4.54]}}, "landing_from_below": {"height_A": -0.47, "nearest_neighbours_A": {"Se": [2.48, 2.53, 2.53], "W": [2.94, 2.94]}, "guest_hirshfeld_moment_muB": 0.03, "guest_bader_charge_e": -0.22, "largest_move_of_a_sheet_atom_A": 0.88, "cell_moment_muB": {"r²SCAN+rVV10": 1.0, "HSE06+rVV10": 1.0, "rev-vdW-DF2": 1.0, "RPBE": 1.0}, "highest_filled_and_lowest_empty_level_from_the_upper_vacuum_eV": {"r²SCAN+rVV10": [-5.11, -4.79], "HSE06+rVV10": [-5.33, -4.67]}}, "top_of_the_path": {"height_A": 0.63, "nearest_neighbours_A": {"Se": [2.54], "W": [2.69, 2.7]}, "guest_hirshfeld_moment_muB": 0.03, "guest_bader_charge_e": -0.31, "largest_move_of_a_sheet_atom_A": 0.77, "cell_moment_muB": {"r²SCAN+rVV10": 1.0, "HSE06+rVV10": 1.0, "rev-vdW-DF2": 1.0, "RPBE": 1.0}, "highest_filled_and_lowest_empty_level_from_the_upper_vacuum_eV": {"r²SCAN+rVV10": [-5.09, -4.79], "HSE06+rVV10": [-5.33, -4.68]}, "energy_of_bending_the_sheet_alone_eV": 0.9}, "path": {"about": "From above to below, in r²SCAN+rVV10, without the finer mesh. Energies count from the landing from above, and the images' include the smearing's entropy.", "steps": [{"minimum_eV": 0.0, "height_A": 1.47, "nearest_neighbours_A": {"W": [2.65, 2.69], "Se": [2.65]}}, {"hop": "climbed", "top_eV": 0.2, "images_height_A": [1.47, 1.16, 0.63, -0.05, -0.47], "images_eV": [0.0, 0.1, 0.2, 0.02, -0.07], "images_cell_moment_muB": [1.0, 1.0, 1.0, 1.0, 1.0]}, {"minimum_eV": -0.07, "height_A": -0.47, "nearest_neighbours_A": {"Se": [2.48, 2.53, 2.53], "W": [2.94, 2.94]}}], "crosses_this_far_from_the_axis_A": 0.5}, "structures": {"about": "Cartesian positions in Å, from r²SCAN+rVV10, of the guest and of 24 of the sheet's atoms about its way.", "cell": [[14.846, 8.572, 0.0], [-14.846, 8.572, 0.0], [0.0, 0.0, 17.0]], "empty": ["W 3.30 0.01 -0.01", "Se -3.05 1.76 1.53", "Se -3.29 1.90 -1.81", "Se 1.18 -0.68 0.91", "W -1.62 2.91 -0.21", "Se 0.07 1.68 -1.38", "Se -1.61 4.69 1.58", "Se -1.66 4.81 -1.79", "W 1.68 2.93 -0.11", "Se 3.20 1.92 1.63", "Se 3.30 1.84 -1.72", "W -1.69 -2.92 -0.11", "Se -0.06 -3.73 1.63", "Se 0.05 -3.77 -1.72", "W 1.64 -2.86 -0.01", "Se 3.24 -3.79 1.67", "Se 3.29 -3.77 -1.68", "W -4.92 -2.85 -0.08", "Se -3.30 -3.78 1.62", "Se -3.30 -3.86 -1.76", "Se -4.87 -0.95 1.58", "Se -5.00 -0.96 -1.79", "W -3.34 -0.05 -0.21", "Se -1.42 -0.90 -1.38"], "landing_from_above": ["Au -1.35 -0.68 1.43", "W 3.30 -0.02 0.04", "Se -3.11 1.83 1.55", "Se -3.28 1.91 -1.79", "Se 1.29 -0.78 1.19", "W -1.60 2.92 -0.16", "Se 0.04 1.52 -1.21", "Se -1.61 4.72 1.59", "Se -1.65 4.79 -1.78", "W 1.65 2.90 -0.08", "Se 3.20 1.92 1.65", "Se 3.26 1.81 -1.69", "W -1.68 -2.85 -0.12", "Se -0.04 -3.74 1.61", "Se 0.08 -3.72 -1.69", "W 1.73 -2.85 0.04", "Se 3.29 -3.82 1.69", "Se 3.32 -3.76 -1.69", "W -4.94 -2.85 -0.08", "Se -3.29 -3.76 1.60", "Se -3.30 -3.84 -1.75", "Se -4.90 -0.95 1.58", "Se -5.00 -0.97 -1.80", "W -3.35 -0.02 -0.18", "Se -1.66 -1.00 -1.75"], "landing_from_below": ["Au 0.35 -0.21 -0.38", "W 3.26 -0.10 0.08", "Se -3.01 1.74 1.47", "Se -3.27 1.89 -1.78", "Se 1.51 -0.87 1.70", "W -1.53 2.92 -0.22", "Se 0.05 1.84 -1.83", "Se -1.57 4.68 1.57", "Se -1.66 4.81 -1.82", "W 1.53 2.92 -0.18", "Se 3.12 1.94 1.59", "Se 3.25 1.78 -1.66", "W -1.77 -2.78 -0.18", "Se -0.12 -3.67 1.59", "Se 0.09 -3.70 -1.66", "W 1.72 -2.77 0.08", "Se 3.27 -3.81 1.74", "Se 3.29 -3.72 -1.63", "W -4.94 -2.86 -0.11", "Se -3.30 -3.72 1.59", "Se -3.31 -3.85 -1.79", "Se -4.84 -0.98 1.57", "Se -4.99 -0.97 -1.82", "W -3.29 -0.14 -0.22", "Se -1.57 -0.97 -1.83"], "top_of_the_path": ["Au -0.83 -0.46 0.65", "W 3.31 -0.07 0.09", "Se -3.10 1.79 1.49", "Se -3.27 1.91 -1.80", "Se 1.49 -0.84 1.60", "W -1.56 2.92 -0.17", "Se 0.07 1.49 -1.23", "Se -1.60 4.71 1.60", "Se -1.65 4.79 -1.78", "W 1.62 2.93 -0.07", "Se 3.20 1.94 1.65", "Se 3.26 1.78 -1.64", "W -1.75 -2.85 -0.20", "Se -0.08 -3.71 1.57", "Se 0.12 -3.68 -1.68", "W 1.77 -2.78 0.10", "Se 3.29 -3.83 1.73", "Se 3.31 -3.72 -1.65", "W -4.94 -2.85 -0.12", "Se -3.29 -3.74 1.56", "Se -3.34 -3.88 -1.81", "Se -4.86 -0.96 1.53", "Se -5.03 -0.97 -1.84", "W -3.35 -0.06 -0.25", "Se -1.78 -1.07 -1.95"]}, "run_times": ["relaxation with r²SCAN+rVV10 in our DFT code (3 atoms): 8 s on 8 vCPUs (AMD EPYC).", "starting structures, relaxed by the learned potential PET-MAD-S 1.6 (77 atoms): 71 s on 4 vCPUs (AMD EPYC).", "r²SCAN+rVV10 relaxations in our DFT code, with searches for lower electronic states, 34 runs (77 to 78 atoms): 154 to 771 s each on 16 vCPUs (AMD EPYC).", "a search for resting places and paths, by the learned potential PET-MAD-S 1.6 (78 atoms): 651 s on 8 vCPUs (AMD EPYC).", "r²SCAN+rVV10 climbing elastic band in our DFT code, with a search for lower electronic states at its top, 2 runs (78 atoms): 1,240 to 1,763 s each on 16 vCPUs (AMD EPYC).", "single points in our DFT code, with searches for lower electronic states, by r²SCAN+rVV10, rev-vdW-DF2, RPBE, 5 runs (1 to 78 atoms): 32 to 1,562 s each on 16 vCPUs (AMD EPYC).", "HSE06+rVV10 single point in our DFT code, started from r²SCAN+rVV10's, with searches for lower electronic states, 4 runs (1 to 78 atoms): 14 to 68 s each on one H200.", "HSE06+rVV10 single point in our DFT code, started from r²SCAN+rVV10's, with searches for lower electronic states (78 atoms): 89 s on one H100.", "single points in our DFT code, with searches for lower electronic states, by r²SCAN+rVV10 (77 atoms): 585 s on 16 vCPUs (AMD EPYC).", "r²SCAN+rVV10 relaxation of the solid metal in our DFT code (1 atoms): 7 s on 8 vCPUs (AMD EPYC)."]}